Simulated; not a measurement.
{"formula": "Na8CeSi6O18", "space_group": "R-3m", "property": "electric field gradients and quadrupole couplings", "method": {"name": "r²SCAN", "program": "dft", "known_error": "In our tests on 74 crystals, 83 quadrupole couplings of various elements lay typically 10% from the measured ones, and within 25% four times in five, though small ones can be far off."}, "notes": ["The gradients are for atoms at rest. Vzz is the tensor's principal value of largest size. A coupling is the size of eQVzz/h, for the isotope's tabulated quadrupole moment Q (Stone, IAEA, INDC(NDS)-0833, 2021). A site's number counts its element's sites in the structure's order.", "Spin–orbit coupling is left out, which can move the gradients at and beside Ce. In our tests it moved some heavy elements' by next to nothing, and Bi's in Bi₂Se₃ by over half.", "The remaining notes are on the crystal's structure and ground state.", "The gap in r²SCAN is typically 20 to 30% too narrow, by our tests."], "values": {"sites": {"Na1": {"Vzz_1e21_V_per_m2": 0.41, "asymmetry": 0.0, "Vzz_axis": "along c", "isotope": "23Na", "quadrupole_coupling_size_MHz": 1.04, "highest_NQR_line_MHz": 0.521}, "Na2": {"Vzz_1e21_V_per_m2": -2.0, "asymmetry": 0.24, "Vzz_axis": "towards a neighbouring O", "isotope": "23Na", "quadrupole_coupling_size_MHz": 5.03, "highest_NQR_line_MHz": 2.54}, "Na3": {"Vzz_1e21_V_per_m2": 0.69, "asymmetry": 0.07, "Vzz_axis": "at 80° to its shortest bond (to O)", "isotope": "23Na", "quadrupole_coupling_size_MHz": 1.72, "highest_NQR_line_MHz": 0.862}, "Ce": {"Vzz_1e21_V_per_m2": -13.8, "asymmetry": 0.0}, "Si": {"Vzz_1e21_V_per_m2": -4.48, "asymmetry": 0.5}, "O1": {"Vzz_1e21_V_per_m2": 8.54, "asymmetry": 0.08, "isotope": "17O", "quadrupole_coupling_size_MHz": 5.29, "highest_NQR_line_MHz": 1.58}, "O2": {"Vzz_1e21_V_per_m2": 3.96, "asymmetry": 0.06, "isotope": "17O", "quadrupole_coupling_size_MHz": 2.45, "highest_NQR_line_MHz": 0.734}, "O3": {"Vzz_1e21_V_per_m2": 3.67, "asymmetry": 0.46, "isotope": "17O", "quadrupole_coupling_size_MHz": 2.27, "highest_NQR_line_MHz": 0.656}}}, "structure": {"cell": {"a": 10.471, "c": 13.319}, "sites": [["Na", "6c", 0, 0, 0.2512], ["Na", "9d", 0.5, 0, 0.5], ["Na", "9e", 0.5, 0, 0], ["Ce", "3a", 0, 0, 0], ["Si", "18h", 0.1497, 0.8503, 0.5666], ["O", "18g", 0.2511, 0, 0.5], ["O", "18h", 0.0943, 0.9057, 0.1075], ["O", "18h", 0.1141, 0.8859, 0.675]], "relaxed_in": "r²SCAN", "starting_structure": "a measured one from the Crystallography Open Database"}, "ground_state": {"method": "r²SCAN", "program": "dft", "energy_above_hull_meV_per_atom": 12, "magnetic_order": "none"}, "run_times": {"this_property": ["r²SCAN single point with electric field gradients (33 atoms, 108 k-points): 11 s on 16 vCPUs (AMD EPYC)."]}}